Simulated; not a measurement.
{"material": "amorphous Sn₅₂Zn₂₈Al₂₀ oxide", "family": "amorphous oxide semiconductors", "design": {"base": "Sn", "second": "Zn", "second_percent": 28, "third": "Al", "third_percent": 20, "fourth": null, "fourth_percent": 0}, "nominal_atomic_percent": {"Al": 7.63, "O": 61.83, "Sn": 19.85, "Zn": 10.69}, "method": "One cell of this glass, which learned potentials quenched from the melt and DFT then relaxed. One cell's values scatter about the glass's. Springs kept the hot anions from pairing. So fast a quench leaves more disorder than a real glass has, and the composition may really crystallise or unmix. VASP then calculated the cells in r²SCAN+rVV10 at one k-point, without spin. A cell counts as relaxed if no force is over 0.15 eV/Å. A learned potential proposes how the ions follow a strain or a field, and directions in which it slides are pinned. That can leave one cell's modulus a fifth too high. The moduli are Voigt's averages, an upper bound. Neighbours are counted within 1.32 times the cation's usual distance to its three nearest anions, and their means are over the cations. The mean bond length averages each kind of bond's median. The formation energy is from the elements' crystals and molecules, whose runs had their own cutoff and k-meshes, with no correction. The electrons' responses are plain r²SCAN's. The spectrum is of independent electrons on a finer mesh, with the empty bands raised by HSE06's shift. Tauc's line is fitted where α is 30,000 to 200,000 per cm, and no gap is given where it ends well below the cells' lowest transitions. The index is at 633 nm, from ε∞ in a finite field, with that spectrum's dispersion.", "check_against_measurements": {"summary": "Against measurements on dense films and bulk glasses of oxides and oxynitrides, this method's mean error, and its root-mean-square error in a change, were: density 1% low and 5% (45 cases); Young's modulus 18% low and 21% (29 cases); index 1% high and 3% (34 cases); dielectric constant κ 3% low and 37% (76 cases); Tauc gap 13% low and 23% (31 cases, and 1 with no value). Over amorphous materials of all sorts, they were 1% high and 2% for 50 bond lengths, and 1% high and 13% for 53 coordination numbers. No formation energy or thermal conductivity was compared.", "properties": {"density": {"bar": "met", "least_change_taken_as_resolved": "12%"}, "Young's modulus": {"bar": "missed, with an error in a change of 21% (23% among films), against a bar of 11% and 64% for predicting no change", "least_change_taken_as_resolved": "26%"}, "refractive index": {"bar": "missed, with an error in a change of 4.1% among films, against a bar of 3.5% and 19% for predicting no change", "least_change_taken_as_resolved": "7%"}, "dielectric constant κ": {"bar": "missed, with an error in a change of 37% (45% among films), against a bar of 15% and 90% for predicting no change", "least_change_taken_as_resolved": "57%"}, "mean bond length": {"bar": "missed, with an error in a change of 2.7% among films, against a bar of 2% and 22% for predicting no change", "least_change_taken_as_resolved": "4%"}, "mean coordination number": {"bar": "missed, with an error in a change of 13% (15% among films), against a bar of 10% and 69% for predicting no change", "least_change_taken_as_resolved": "17%"}}}, "atoms_in_the_cell": {"Al": 6, "O": 60, "Sn": 20, "Zn": 11}, "density_g_per_cm3": 6.121, "youngs_modulus_gpa": 147.083, "mean_coordination": 5.297, "mean_bond_length_angstrom": 2.007, "formation_energy_ev_per_atom": -1.96, "bulk_modulus_gpa": 129.143, "shear_modulus_gpa": 56.131, "failures": [], "structure_from_the_learned_potential": {"cubic_cell_side_angstrom": 10.472, "positions_angstrom": {"Al": [[8.25, 7.168, 2.799], [0.881, 3.635, 9.037], [7.385, 10.099, 2.484], [6.291, 8.356, 4.802], [8.911, 6.971, 5.841], [3.528, 1.682, 9.508]], "O": [[9.438, 9.656, 9.804], [7.31, 4.271, 8.113], [6.99, 9.574, 6.052], [9.581, 6.483, 1.841], [3.808, 0.364, 8.301], [5.083, 5.029, 0.034], [1.688, 6.305, 2.133], [8.007, 6.918, 9.822], [4.803, 8.359, 7.691], [7.255, 3.669, 0.469], [1.705, 3.877, 2.884], [7.986, 7.694, 4.448], [7.08, 3.346, 3.28], [4.083, 6.817, 2.392], [6.303, 9.588, 9.138], [4.284, 9.086, 0.933], [9.93, 4.097, 10.307], [7.79, 2.49, 5.72], [3.955, 3.254, 8.695], [6.151, 9.026, 3.135], [10.463, 1.321, 1.202], [1.974, 10.118, 5.703], [1.941, 4.321, 10.452], [2.884, 5.588, 5.154], [9.905, 3.748, 7.886], [1.858, 4.81, 7.943], [0.927, 9.021, 0.995], [4.554, 5.611, 7.549], [9.652, 8.75, 6.254], [6.825, 6.325, 2.2], [7.503, 0.898, 1.321], [9.509, 3.753, 2.392], [8.677, 1.726, 9.542], [5.366, 3.699, 5.657], [4.803, 0.989, 5.732], [9.454, 0.814, 7.013], [2.68, 0.763, 0.331], [8.212, 5.226, 5.255], [1.463, 1.933, 8.913], [7.521, 6.818, 7.129], [2.991, 7.229, 9.864], [4.493, 8.809, 5.15], [9.962, 6.309, 7.207], [1.265, 9.667, 8.502], [0.101, 6.759, 4.792], [0.173, 6.666, 9.737], [7.543, 0.655, 3.917], [6.506, 1.601, 8.007], [2.366, 2.383, 6.07], [1.981, 7.448, 6.7], [4.549, 3.936, 2.847], [4.855, 0.965, 3.204], [5.093, 1.698, 10.433], [2.184, 1.06, 3.324], [10.062, 9.611, 3.883], [5.62, 6.65, 5.219], [8.315, 8.703, 1.829], [2.329, 8.831, 3.424], [0.24, 4.039, 5.182], [9.974, 1.756, 4.266]], "Sn": [[2.628, 7.987, 1.52], [3.146, 5.261, 3.183], [8.788, 2.458, 0.931], [6.089, 4.544, 1.791], [5.573, 10.388, 7.307], [3.455, 5.222, 9.37], [8.362, 2.405, 7.694], [6.482, 5.208, 6.393], [1.058, 5.54, 6.208], [0.931, 8.561, 4.999], [0.819, 0.297, 10.157], [1.363, 2.536, 4.381], [8.874, 3.556, 4.337], [3.527, 10.385, 4.378], [8.855, 0.065, 5.267], [9.007, 5.48, 8.789], [9.542, 7.955, 0.377], [3.972, 7.157, 6.289], [0.454, 4.919, 1.423], [6.021, 2.102, 4.488]], "Zn": [[6.883, 0.733, 9.958], [4.295, 0.715, 1.43], [5.595, 7.797, 1.785], [3.815, 3.421, 6.752], [4.192, 9.018, 9.447], [2.043, 0.739, 7.288], [5.896, 3.362, 9.461], [1.444, 7.703, 8.663], [6.815, 7.862, 8.547], [9.762, 9.581, 7.954], [0.591, 0.15, 2.632]]}}, "structure_relaxed_by_dft": {"cubic_cell_side_angstrom": 10.457, "positions_angstrom": {"Al": [[8.239, 7.149, 2.801], [0.881, 3.635, 9.022], [7.366, 10.091, 2.484], [6.279, 8.348, 4.794], [8.896, 6.961, 5.834], [3.508, 1.685, 9.493]], "O": [[9.406, 9.641, 9.794], [7.305, 4.268, 8.103], [6.98, 9.561, 6.047], [9.574, 6.472, 1.85], [3.801, 0.366, 8.287], [5.077, 5.021, 0.033], [1.692, 6.295, 2.127], [7.987, 6.903, 9.817], [4.797, 8.346, 7.694], [7.26, 3.666, 0.446], [1.718, 3.859, 2.866], [7.972, 7.689, 4.445], [7.078, 3.339, 3.263], [4.088, 6.802, 2.384], [6.3, 9.583, 9.133], [4.276, 9.081, 0.934], [9.92, 4.101, 10.287], [7.772, 2.499, 5.718], [3.943, 3.251, 8.674], [6.128, 9.022, 3.135], [10.45, 1.319, 1.209], [1.968, 10.099, 5.695], [1.943, 4.313, 10.436], [2.882, 5.584, 5.143], [9.902, 3.743, 7.865], [1.855, 4.809, 7.936], [0.918, 9.011, 1.003], [4.554, 5.608, 7.544], [9.639, 8.73, 6.247], [6.82, 6.306, 2.197], [7.497, 0.91, 1.327], [9.51, 3.746, 2.39], [8.711, 1.711, 9.524], [5.35, 3.701, 5.637], [4.801, 0.994, 5.735], [9.445, 0.808, 7.0], [2.662, 0.744, 0.323], [8.197, 5.22, 5.247], [1.471, 1.935, 8.899], [7.519, 6.806, 7.127], [2.98, 7.218, 9.857], [4.484, 8.802, 5.156], [9.949, 6.297, 7.197], [1.249, 9.658, 8.488], [0.098, 6.741, 4.784], [0.169, 6.665, 9.725], [7.524, 0.652, 3.922], [6.504, 1.611, 8.009], [2.354, 2.372, 6.039], [1.978, 7.437, 6.694], [4.552, 3.919, 2.838], [4.842, 0.984, 3.208], [5.071, 1.705, 10.427], [2.18, 1.043, 3.31], [10.05, 9.582, 3.873], [5.612, 6.646, 5.217], [8.289, 8.689, 1.832], [2.337, 8.805, 3.422], [0.246, 4.036, 5.156], [9.949, 1.744, 4.268]], "Sn": [[2.629, 7.976, 1.514], [3.153, 5.249, 3.178], [8.786, 2.459, 0.927], [6.088, 4.527, 1.772], [5.572, 10.376, 7.305], [3.454, 5.22, 9.351], [8.364, 2.403, 7.684], [6.465, 5.201, 6.393], [1.058, 5.523, 6.2], [0.934, 8.539, 4.988], [0.796, 0.304, 10.135], [1.349, 2.521, 4.351], [8.862, 3.551, 4.33], [3.526, 10.373, 4.378], [8.848, 0.052, 5.256], [8.988, 5.477, 8.774], [9.519, 7.943, 0.383], [3.965, 7.153, 6.29], [0.464, 4.911, 1.422], [6.018, 2.104, 4.483]], "Zn": [[6.884, 0.737, 9.95], [4.261, 0.748, 1.443], [5.596, 7.79, 1.769], [3.807, 3.387, 6.732], [4.159, 9.039, 9.436], [2.02, 0.742, 7.275], [5.889, 3.336, 9.428], [1.439, 7.696, 8.641], [6.801, 7.856, 8.542], [9.722, 9.553, 7.947], [0.605, 0.102, 2.602]]}}, "run_times": ["melt and quench on the learned potential PET-MAD-S 1.6 (with VASP's single points, to correct its pressure), 6 runs (97 to 102 atoms): 2,280 to 3,668 s each on 16 vCPUs (AMD EPYC, Intel Xeon).", "r²SCAN+rVV10 relaxation in VASP, 6 runs (97 to 102 atoms): 655 to 5,867 s each on 16 vCPUs (AMD EPYC, Intel Xeon).", "r²SCAN response to a field in VASP, 4 runs (100 to 102 atoms): 1,759 to 1,889 s each on 16 vCPUs (AMD EPYC, Intel Xeon).", "r²SCAN+rVV10 force constants in VASP, 4 runs (100 to 102 atoms): 1,770 to 2,172 s each on 16 vCPUs (AMD EPYC).", "r²SCAN+rVV10 elastic constants in VASP, 6 runs (97 to 102 atoms): 2,923 to 3,581 s each on 16 vCPUs (AMD EPYC, Intel Xeon).", "HSE06 levels in VASP, 4 runs (100 to 102 atoms): 271 to 325 s each on 16 vCPUs (AMD EPYC, Intel Xeon).", "r²SCAN optical spectrum in VASP, 4 runs (100 to 102 atoms): 1,488 to 2,105 s each on 16 vCPUs (AMD EPYC, Intel Xeon)."]}